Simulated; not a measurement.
{"step": "Ga–O + H₂ → Ga–H + H–O", "site": "one of the stack's own Ga–O bonds", "place": "0.1 Å into the amorphous Al₂O₃ from interface 1, the Ga face, (0001), of GaN under Al₂O₃", "stack": "Al₂O₃ on GaN(0001)", "series": ["the reactions of one bond (at Ga139–O154, one of the stack's own Ga–O bonds) in a stack of Al₂O₃ on GaN(0001), by the reagent", "the step X–Y + H₂ → X–H + H–Y (X and Y are the bond's own atoms), at the bonds of one interface in a stack of Al₂O₃ on GaN(0001), at interface 1, the Ga face, (0001), of GaN under Al₂O₃"], "model": "The clean cell has 285 atoms and is 11.5 × 11.5 Å in the plane. It repeats 13 Å of GaN and 11 Å of amorphous Al₂O₃, with no vacuum. The cell is a periodic stack of 13 Å of GaN(0001), at its own r²SCAN lattice in the plane, and 11 Å of amorphous Al₂O₃, of about 3.2 g/cm³. The channel's two faces have 14 Ga–O, 12 N–Al, 3 N–H and 1 Ga–H bonds. The film has just enough oxygen to close every shell. The learned potentials NEP89 and PET-MAD melted the film and cooled it over about 110 ps, with restraints that kept the faces' chosen bonds, the layers and a small dipole, and hindered its crystallising. It was chosen from several such quenches for a clean gap and a weak field in the channel, in r²SCAN. r²SCAN made and undid 24 defects in it, to let it settle, and relaxed its atoms and its period. A real interface has many local structures, and this is only one model. The disorder of so small a cell leaves a built-in field of about 0.9 V/nm in the film, in HSE06, which shifts its levels with depth. The Al₂O₃ has partly ordered, following the crystal, with its O in five planes, so it is no true glass, though its band edges are taken as the glass's.", "method": "Plane-wave PAW DFT in our DFT code, with waves that fade out about a cutoff of 510 eV and end at 561, the one k-point (¼, ¼, ¼) and 0.01 eV of Gaussian smearing. A model of springs sketched routes for this step, with its possible partners and the sides from which they meet. PET-MAD and another learned potential followed those, and proposed 2 routes. The meta-GGA r²SCAN took a single point at each one's top, and relaxed the ends of each, with all atoms free in a fixed lattice. It ran a climbing-image nudged elastic band of five inner images on 2 of them, and the one with about the lowest top is given, with a preference for the named bonds and for low ends. The screened hybrid HSE06 then relaxed that route's ends and band again. The values in the double range-separated hybrid HISS are single points on HSE06's structures. The values in r²SCAN+rVV10 and the GGA RPBE are single points on r²SCAN's structures. The periodic images of each stage's fitted dipole are removed by this study's own model of layered dielectrics. Every functional's start, top and end were solved with a search for lower electronic states. This is one step at one site of one model, and another mechanism can be lower. The energies have no vibrations, tunnelling or temperature.", "known_errors": "Against 10 measured activation energies of H₂'s reaction with dangling bonds and of the H's loss, with zero-point terms, HSE06 was 0.35 eV off on average (16% of their size). That missed our marks, but beat predicting no change between like cases. The others' mean misses were: HISS 0.36 eV (17%), r²SCAN 0.39 eV (18%). At the Si and Ge of a channel, its barriers counted from H₂ in the gas were on average 0.33 eV too low (21%), and its energies to free an H atom 0.48 eV too high (18%). Some of the measured barriers count from H₂ dissolved in the oxide, which could move that first error by 0.1 eV (6%) either way. Those are all in Si, SiGe, SiC or SiO₂, and no other material's, passivant's or step's energy was checked. In 162 cases drawn at random, a wider search from another seed found a top over 0.1 eV lower in r²SCAN for 11, by up to 1.05 eV (65% of its barrier). In 124 cases, VASP's r²SCAN barrier on the same structures differed by 0.01 eV on average (0.9%).", "conventions": "The reaction energy is the end's less the start's. Each is this route's own local minimum, with the reactants or the products side by side, and their lowest form can lie well under it. Atoms keep their numbers in the clean stack, but for added ones and the site's own H, which follow those, and z runs across the layers. Each near atom is given in one periodic image, so a bond may cross the cell's edge. An IAO charge is an atom's charge in our DFT code's intrinsic atomic orbitals.", "bonds_in_HSE06": {"broken": ["Ga139–O154", "H286–H287"], "formed": ["Ga139–H286", "O154–H287", "O217–Al276"]}, "barrier_eV": {"HSE06": 0.83, "HISS": 0.92, "r²SCAN": 0.87, "r²SCAN+rVV10": 0.88, "RPBE": 0.91}, "reverse_barrier_eV": {"HSE06": 0.35, "HISS": 0.43, "r²SCAN": 0.24, "r²SCAN+rVV10": 0.22, "RPBE": 0.12}, "reaction_energy_eV": {"HSE06": 0.48, "HISS": 0.48, "r²SCAN": 0.63, "r²SCAN+rVV10": 0.66, "RPBE": 0.79}, "eV over the neutral site alone and H₂ in the gas": {"start": {"HSE06": 0.93, "HISS": 0.86, "r²SCAN": 0.86, "r²SCAN+rVV10": 0.74, "RPBE": 1.32}, "top": {"HSE06": 1.76, "HISS": 1.77, "r²SCAN": 1.73, "r²SCAN+rVV10": 1.63, "RPBE": 2.23}, "end": {"HSE06": 1.41, "HISS": 1.34, "r²SCAN": 1.49, "r²SCAN+rVV10": 1.4, "RPBE": 2.11}}, "agreement_of_the_functionals": {"spread_of_the_barrier": "0.09 eV, or 11% of HSE06's barrier", "all_give_the_reaction_energy_one_sign": true}, "paths": {"HSE06": {"distance_along_it_angstrom": [0.0, 0.81, 1.55, 2.36, 3.08, 3.64, 4.18], "uncorrected_energy_eV": [0.0, 0.03, 0.08, 0.4, 0.83, 0.56, 0.48], "lengths_angstrom": {"Ga139–O154": [1.95, 1.97, 1.99, 2.22, 2.64, 2.85, 2.94], "Ga139–H286": [3.36, 3.12, 2.77, 2.21, 1.85, 1.64, 1.61], "O154–H287": [2.26, 2.09, 1.92, 1.69, 1.3, 1.01, 1.0], "O217–Al276": [2.93, 2.92, 2.94, 2.81, 2.69, 2.45, 2.03], "H286–H287": [0.73, 0.73, 0.74, 0.75, 0.9, 1.22, 1.23]}}, "r²SCAN": {"distance_along_it_angstrom": [0.0, 0.81, 1.53, 2.32, 3.11, 3.59, 4.18], "uncorrected_energy_eV": [0.0, 0.03, 0.08, 0.36, 0.87, 0.7, 0.63], "lengths_angstrom": {"Ga139–O154": [1.95, 1.96, 1.99, 2.18, 2.63, 2.82, 2.92], "Ga139–H286": [3.35, 3.11, 2.79, 2.22, 1.83, 1.64, 1.62], "O154–H287": [2.27, 2.09, 1.94, 1.73, 1.28, 1.03, 1.02], "O217–Al276": [2.95, 2.95, 2.95, 2.87, 2.74, 2.56, 2.05], "H286–H287": [0.73, 0.73, 0.74, 0.75, 0.92, 1.17, 1.2]}}}, "hydrogen's_vibrations_in_r²SCAN": {"moving_atoms_with_all_others_held": ["H286", "H287"], "harmonic_modes_per_cm": {"start": [377, 417, 600, 690, 781, 4497], "top": ["573i", 737, 1045, 1289, 1403, 2168], "end": [773, 797, 1235, 1280, 1711, 2651], "H₂ in the gas": [4437]}, "zero_point_energy_to_add_eV": {"barrier": {"H": -0.045, "D": -0.032}, "top_over_H₂_in_the_gas": {"H": 0.14, "D": 0.1}, "reverse_barrier": {"H": -0.112, "D": -0.079}, "reaction_energy": {"H": 0.067, "D": 0.048}}}, "rates": {"about": "Estimates as (kT/h) exp(−barrier/kT), with any zero-point term above, and with no entropy or tunnelling. They are for atoms that already lie as at that end, so the supply of a reactant isn't in them. A barrier under 0.15 eV has none, nor has a path with no top between its ends, or an end that is held or that lies over a dip. The isotope ratio is from the harmonic partition functions of the modes above. An error of 0.1 eV is a factor of 18 at 125 °C, and of 6 at 400 °C.", "forward at 125 °C": {"log10_per_second": {"HSE06": 3.0, "HISS": 1.8, "r²SCAN": 2.5, "r²SCAN+rVV10": 2.3, "RPBE": 2.0}, "spread_in_decades": 1.2, "rate_over_that_with_D_for_every_moving_H": 2.3}, "forward at 400 °C": {"log10_per_second": {"HSE06": 7.3, "HISS": 6.6, "r²SCAN": 7.0, "r²SCAN+rVV10": 6.9, "RPBE": 6.7}, "spread_in_decades": 0.7, "rate_over_that_with_D_for_every_moving_H": 2.1}, "reverse at 125 °C": {"log10_per_second": {"HSE06": 9.9, "HISS": 8.9}, "spread_in_decades": 1.0, "rate_over_that_with_D_for_every_moving_H": 2.7}, "reverse at 400 °C": {"log10_per_second": {"HSE06": 11.4, "HISS": 10.8}, "spread_in_decades": 0.6, "rate_over_that_with_D_for_every_moving_H": 1.9}}, "electrons_in_HSE06": {"gap of GaN, eV": 3.21, "start": {"iao_charges": {"H286": 0.01, "H287": 0.0, "Ga139": 0.94, "O154": -0.82}}, "top": {"iao_charges": {"H286": -0.13, "H287": 0.23, "Ga139": 0.88, "O154": -0.84}, "localised orbitals over the valence edge of GaN": [{"eV": -0.46, "spin": "both", "filling": 1.0, "largest_shares": {"O154": 0.09, "H286": 0.08, "N125": 0.05, "H159": 0.04}}]}, "end": {"iao_charges": {"H286": -0.18, "H287": 0.35, "Ga139": 0.74, "O154": -0.78}, "localised orbitals over the valence edge of GaN": [{"eV": -0.21, "spin": "both", "filling": 1.0, "largest_shares": {"H286": 0.17, "N125": 0.1, "N124": 0.09, "O154": 0.04}}]}}, "ends_in_HSE06": {"start": [{"atom": "H286", "bonds_angstrom": {"H287": 0.735}}, {"atom": "H287", "bonds_angstrom": {"H286": 0.735}}, {"atom": "Ga139", "bonds_angstrom": {"N134": 1.946, "N124": 1.949, "O154": 1.953, "N125": 1.964}, "bond_angles_degrees": [102.7, 105.6, 106.5, 108.4, 110.3, 123.1]}, {"atom": "O154", "bonds_angstrom": {"Al276": 1.783, "Ga139": 1.953, "Al275": 1.98}, "bond_angles_degrees": [110.4, 123.9, 125.7]}], "end": [{"atom": "H286", "bonds_angstrom": {"Ga139": 1.614}}, {"atom": "H287", "bonds_angstrom": {"O154": 1.001}}, {"atom": "Ga139", "bonds_angstrom": {"H286": 1.614, "N125": 1.935, "N124": 1.942, "N134": 1.971}, "bond_angles_degrees": [89.3, 90.6, 108.5, 110.4, 117.7, 140.0]}, {"atom": "O154", "bonds_angstrom": {"H287": 1.001, "Al276": 1.776, "Al275": 1.921}, "bond_angles_degrees": [99.0, 105.3, 152.7]}]}, "near_atoms_in_HSE06_angstrom": {"start": {"H287": [0.85, 0.31, 1.2], "H286": [1.42, 0.02, 0.84], "O154": [-0.99, -0.56, 0.22], "Ga139": [-0.8, -0.15, -1.68], "Al276": [-0.3, -2.0, 1.0], "Al275": [-2.05, 0.85, 1.12], "O151": [-1.36, 2.34, 0.15], "O197": [-0.47, 1.31, 2.33], "N124": [0.57, -1.35, -2.37], "O157": [2.85, -0.92, -0.09], "O158": [1.45, 2.52, 0.17], "N125": [-0.32, 1.64, -2.35], "Ga142": [2.38, -0.8, -1.87], "Al230": [-0.01, 2.81, 1.38], "Ga143": [1.41, 2.24, -1.72], "O206": [1.32, -2.23, 1.8], "O153": [-0.05, -3.35, -0.11], "N134": [-2.54, -0.63, -2.4], "O165": [-3.54, 0.6, -0.02], "O278": [3.2, 1.05, 2.04], "Al214": [2.93, -2.34, 0.98], "O267": [-2.99, -0.75, 2.17], "Al178": [-0.17, 0.73, 3.96], "O234": [-1.43, -3.14, 1.89], "O207": [1.45, -0.15, 3.86], "Al200": [4.22, -0.01, 0.86], "O217": [-0.37, -1.88, 3.93], "Ga109": [0.55, -1.33, -4.36], "Ga110": [-0.34, 1.7, -4.32]}, "top, those over 0.1 Å from the start": {"H287": [0.0, 0.0, 0.0], "H286": [0.57, 0.38, -0.59], "O154": [-0.96, -0.6, 0.64], "Ga139": [-0.66, -0.04, -1.92], "Al276": [-0.31, -2.11, 1.19], "N125": [-0.3, 1.76, -2.48], "O267": [-3.09, -0.79, 2.22], "O234": [-1.49, -3.26, 1.93], "Ga110": [-0.31, 1.76, -4.41]}, "end, those over 0.1 Å from the start": {"H287": [-0.25, -0.22, 0.35], "H286": [0.32, 0.3, -0.61], "O154": [-0.94, -0.62, 0.95], "Ga139": [-0.6, -0.01, -1.91], "Al276": [-0.29, -2.19, 1.46], "Al275": [-2.03, 0.94, 1.21], "O197": [-0.41, 1.47, 2.39], "N124": [0.64, -1.38, -2.49], "N125": [-0.28, 1.8, -2.52], "O206": [1.47, -2.28, 1.83], "O153": [-0.1, -3.29, 0.01], "N134": [-2.43, -0.58, -2.37], "O267": [-3.15, -0.84, 2.23], "O234": [-1.6, -3.38, 1.89], "O217": [-0.34, -2.04, 3.48], "Ga110": [-0.3, 1.78, -4.43]}}, "other_routes_in_r²SCAN": ["It came to the given one's energies again."], "run_times": ["r²SCAN relaxation in our DFT code (285 atoms): 92 s on 16 vCPUs (AMD EPYC).", "r²SCAN single point with a search for lower states in our DFT code, 2 runs (285 to 287 atoms): 141 to 466 s each on 16 vCPUs (AMD EPYC, Intel Xeon).", "sketches of the reaction's routes from a model of springs: 5 s on 2 vCPUs (AMD EPYC).", "searches for saddles and their ends with a learned potential, and not DFT (287 atoms): 22 s on one shared H100.", "r²SCAN single point in our DFT code, 2 runs (287 atoms): 74 to 88 s each on 16 vCPUs (AMD EPYC 9755, Intel Xeon).", "r²SCAN relaxation of a reaction's end in our DFT code, 4 runs (287 atoms): 138 to 233 s each on 16 vCPUs (AMD EPYC, Intel Xeon).", "search of the reaction's routes with the learned potential PET-MAD (287 atoms): 1,086 s on 16 vCPUs (AMD EPYC).", "r²SCAN elastic band in our DFT code, 2 runs (287 atoms): 2,036 to 2,387 s each on 16 vCPUs (Intel Xeon).", "r²SCAN single point with a search for lower states in our DFT code, 2 runs (287 atoms): 12 to 14 s each on one H100.", "HSE06 relaxation in our DFT code (285 atoms): 342 s on 16 vCPUs (AMD EPYC).", "HSE06 single point with a search for lower states in our DFT code (285 atoms): 611 s on 32 vCPUs (AMD EPYC).", "HSE06 relaxation of a reaction's end in our DFT code, 2 runs (287 atoms): 15 to 16 s each on one H100.", "HSE06 elastic band in our DFT code (287 atoms): 138 s on one H100.", "HSE06 single point with a search for lower states in our DFT code, 3 runs (287 atoms): 40 to 42 s each on one H100.", "HISS single point with a search for lower states in our DFT code, 3 runs (287 atoms): 53 to 57 s each on one H100.", "HISS single point with a search for lower states in our DFT code (285 atoms): 607 s on 32 vCPUs (AMD EPYC).", "RPBE single point with a search for lower states in our DFT code, 3 runs (287 atoms): 12 to 17 s each on one H100.", "RPBE single point with a search for lower states in our DFT code (285 atoms): 323 s on 16 vCPUs (Intel Xeon).", "r²SCAN+rVV10 single point with a search for lower states in our DFT code, 3 runs (287 atoms): 12 to 14 s each on one H100.", "r²SCAN+rVV10 single point with a search for lower states in our DFT code (285 atoms): 280 s on 16 vCPUs (Intel Xeon).", "r²SCAN displacements of hydrogen in our DFT code, 3 runs (287 atoms): 427 to 596 s each on 16 vCPUs (AMD EPYC, Intel Xeon)."]}